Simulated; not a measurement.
{"formula": "Ag8SiS6", "space_group": "Pna2_1", "property": "Bader charges", "method": {"name": "r²SCAN, with Bader's analysis of the density", "program": "our DFT code", "known_error": "In our tests on over 100 crystals, our DFT code's and VASP's mean charges of an element differed by 0.01 e in the median, and by about 0.3 e at most, in perchlorates, where our DFT code's match a calculation with all the electrons."}, "notes": ["Sites are numbered by element in the order of the structure's list, and are given only where an element's atoms differ by 0.05 e or more.", "A Bader charge is not an oxidation state: in a salt it's usually smaller, and in an alloy it also counts how the atoms share the space.", "Our own script averages the atoms' charges, and gives any maximum of the density on a bond between two like atoms of a non-metal or metalloid to those atoms.", "The remaining notes are on the crystal's structure and ground state.", "r²SCAN puts Cu's and Ag's filled d levels too high, so such a compound's gap is typically 0.6 to 1.1 eV too narrow, and can close."], "structure": {"cell": {"a": 15.086, "b": 7.465, "c": 10.569}, "sites": [["Ag", "4a", 0.0124, 0.0159, 0], ["Ag", "4a", 0.0614, 0.2336, 0.2249], ["Ag", "4a", 0.0683, 0.5719, 0.9067], ["Ag", "4a", 0.0888, 0.608, 0.5811], ["Ag", "4a", 0.1326, 0.2696, 0.7566], ["Ag", "4a", 0.2242, 0.0029, 0.9704], ["Ag", "4a", 0.231, 0.8769, 0.5771], ["Ag", "4a", 0.2402, 0.6304, 0.7919], ["Si", "4a", 0.1233, 0.7325, 0.2379], ["S", "4a", 0.0075, 0.728, 0.1216], ["S", "4a", 0.1134, 0.8259, 0.7562], ["S", "4a", 0.1203, 0.2692, 0.994], ["S", "4a", 0.1215, 0.5024, 0.3589], ["S", "4a", 0.1277, 0.9646, 0.3581], ["S", "4a", 0.2359, 0.7283, 0.1165]], "relaxed_in": "r²SCAN", "starting_structure": "a calculated one from the Materials Project"}, "values": {"mean_charges_e": {"Ag": 0.4, "Si": 2.67, "S": -0.98}, "charges_of_unlike_sites_e": {"Ag1": 0.42, "Ag2": 0.41, "Ag3": 0.41, "Ag4": 0.38, "Ag5": 0.39, "Ag6": 0.4, "Ag7": 0.41, "Ag8": 0.36, "S1": -1.11, "S2": -0.7, "S3": -0.74, "S4": -1.1, "S5": -1.09, "S6": -1.11}, "mean_basin_volumes_Å3": {"Ag": 19.2, "Si": 5.8, "S": 23.1}}, "ground_state": {"method": "r²SCAN", "program": "our DFT code", "energy_above_hull_meV_per_atom": 0, "magnetic_order": "none"}, "run_times": {"this_property": ["Our DFT code, r²SCAN single point with Bader charges (60 atoms, 36 k-points): 98 s on 16 vCPUs (AMD EPYC)."]}}